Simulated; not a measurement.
{"material": "amorphous Si₈₃Zn₁₇ oxide", "family": "silicate glasses and oxynitrides", "design": {"base": "Si", "second": "Zn", "second_percent": 17, "third": null, "third_percent": 0, "fourth": null, "fourth_percent": 0, "nitrogen": 0}, "nominal_atomic_percent": {"O": 64.66, "Si": 29.33, "Zn": 6.01}, "method": "One cell of this glass, which learned potentials quenched from the melt and DFT then relaxed. One cell's values scatter about the glass's. Springs kept the hot anions from pairing. So fast a quench leaves more disorder than a real glass has, and the composition may really crystallise or unmix. VASP then calculated the cells in r²SCAN+rVV10 at one k-point, without spin. A cell counts as relaxed if no force is over 0.15 eV/Å. A learned potential proposes how the ions follow a strain or a field, and directions in which it slides are pinned. That can leave one cell's modulus a fifth too high. The moduli are Voigt's averages, an upper bound. Neighbours are counted within 1.32 times the cation's usual distance to its three nearest anions, and their means are over the cations. The mean bond length averages each kind of bond's median. The formation energy is from the elements' crystals and molecules, whose runs had their own cutoff and k-meshes, with no correction. The electrons' responses are plain r²SCAN's. The spectrum is of independent electrons on a finer mesh, with the empty bands raised by HSE06's shift. Tauc's line is fitted where α is 30,000 to 200,000 per cm, and no gap is given where it ends well below the cells' lowest transitions. The index is at 633 nm, from ε∞ in a finite field, with that spectrum's dispersion.", "check_against_measurements": {"summary": "Against measurements on dense films and bulk glasses of oxides and oxynitrides, this method's mean error, and its root-mean-square error in a change, were: density 1% low and 5% (45 cases); Young's modulus 18% low and 21% (29 cases); index 1% high and 3% (34 cases); dielectric constant κ 3% low and 37% (76 cases); Tauc gap 13% low and 23% (31 cases, and 1 with no value). Over amorphous materials of all sorts, they were 1% high and 2% for 50 bond lengths, and 1% high and 13% for 53 coordination numbers. No formation energy or thermal conductivity was compared.", "properties": {"density": {"bar": "met", "least_change_taken_as_resolved": "12%"}, "Young's modulus": {"bar": "missed, with an error in a change of 21% (23% among films), against a bar of 11% and 64% for predicting no change", "least_change_taken_as_resolved": "26%"}, "refractive index": {"bar": "missed, with an error in a change of 4.1% among films, against a bar of 3.5% and 19% for predicting no change", "least_change_taken_as_resolved": "7%"}, "dielectric constant κ": {"bar": "missed, with an error in a change of 37% (45% among films), against a bar of 15% and 90% for predicting no change", "least_change_taken_as_resolved": "57%"}, "Tauc gap": {"bar": "missed, with an error in a change of 23%, against a bar of 9% and 39% for predicting no change", "least_change_taken_as_resolved": "26%"}, "mean bond length": {"bar": "missed, with an error in a change of 2.7% among films, against a bar of 2% and 22% for predicting no change", "least_change_taken_as_resolved": "4%"}, "mean coordination number": {"bar": "missed, with an error in a change of 13% (15% among films), against a bar of 10% and 69% for predicting no change", "least_change_taken_as_resolved": "17%"}}}, "atoms_in_the_cell": {"O": 64, "Si": 29, "Zn": 6}, "density_g_per_cm3": 2.627, "youngs_modulus_gpa": 74.514, "mean_coordination": 3.971, "mean_bond_length_angstrom": 1.674, "formation_energy_ev_per_atom": -2.778, "bulk_modulus_gpa": 40.599, "shear_modulus_gpa": 31.201, "failures": [], "structure_from_the_learned_potential": {"cubic_cell_side_angstrom": 11.263, "positions_angstrom": {"O": [[10.376, 4.368, 2.468], [5.231, 2.749, 11.088], [8.297, 7.799, 1.398], [8.523, 9.026, 3.676], [4.709, 9.319, 9.812], [10.782, 2.038, 3.556], [1.947, 0.403, 1.003], [3.535, 4.718, 0.526], [10.4, 5.656, 9.245], [1.29, 0.057, 7.619], [3.635, 7.181, 10.813], [9.624, 11.253, 4.719], [0.317, 1.346, 10.232], [7.836, 4.916, 9.028], [5.622, 9.243, 7.047], [9.059, 0.659, 10.128], [6.633, 7.164, 3.341], [3.452, 9.371, 0.97], [3.466, 9.302, 5.649], [7.12, 1.171, 0.954], [4.954, 6.449, 8.258], [3.855, 10.985, 7.612], [6.374, 0.627, 9.922], [7.692, 10.077, 5.864], [5.471, 4.846, 2.891], [1.271, 10.675, 5.033], [5.188, 0.147, 5.374], [10.385, 4.768, 5.085], [2.095, 6.721, 1.582], [2.506, 1.646, 5.789], [7.832, 7.495, 10.115], [11.21, 1.523, 6.14], [3.726, 3.062, 3.979], [1.843, 8.431, 3.677], [9.712, 3.176, 9.919], [7.787, 10.275, 8.453], [8.364, 2.587, 2.762], [4.585, 0.389, 0.705], [7.424, 0.149, 3.429], [7.826, 7.845, 7.474], [9.397, 6.589, 3.45], [8.979, 2.542, 5.444], [0.893, 6.019, 3.691], [1.424, 5.703, 10.568], [10.16, 2.099, 0.975], [6.171, 3.373, 4.94], [5.851, 8.18, 0.607], [3.98, 4.194, 9.285], [2.286, 8.993, 8.385], [5.574, 5.909, 5.308], [10.88, 8.624, 8.433], [1.108, 3.95, 8.607], [5.739, 4.215, 7.349], [5.752, 2.12, 2.788], [7.925, 4.967, 6.001], [3.233, 4.881, 6.825], [1.072, 8.328, 6.168], [2.533, 0.013, 9.864], [2.612, 2.494, 10.769], [7.763, 9.895, 11.095], [3.413, 10.991, 3.059], [1.321, 6.587, 8.114], [9.761, 3.829, 7.487], [3.761, 6.688, 3.593]], "Si": [[0.789, 5.427, 9.112], [0.965, 8.129, 7.778], [9.932, 2.811, 2.391], [8.185, 7.603, 2.989], [4.412, 8.585, 11.191], [7.266, 9.333, 7.226], [9.232, 4.062, 5.957], [1.356, 0.605, 6.099], [2.686, 6.076, 0.236], [7.729, 10.995, 9.906], [1.825, 1.098, 10.822], [4.384, 4.949, 7.925], [2.18, 6.936, 3.161], [5.763, 1.232, 0.035], [7.208, 1.467, 2.527], [7.404, 8.341, 0.156], [10.604, 5.507, 3.632], [5.248, 3.409, 3.603], [10.072, 1.787, 10.657], [3.855, 3.521, 10.735], [2.537, 10.628, 8.431], [1.946, 9.182, 5.094], [6.346, 4.626, 5.928], [3.348, 10.915, 1.498], [4.584, 10.318, 6.311], [5.336, 6.245, 3.73], [10.086, 1.498, 4.905], [8.255, 10.423, 4.412], [9.309, 4.446, 9.005]], "Zn": [[6.87, 6.496, 8.674], [9.292, 7.847, 8.911], [3.025, 3.48, 5.712], [3.901, 1.029, 4.269], [0.176, 2.696, 7.723], [4.274, 8.186, 8.401]]}}, "structure_relaxed_by_dft": {"cubic_cell_side_angstrom": 11.213, "positions_angstrom": {"O": [[10.389, 4.319, 2.468], [5.193, 2.759, 10.997], [8.261, 7.737, 1.384], [8.551, 8.97, 3.643], [4.687, 9.308, 9.755], [10.774, 2.003, 3.58], [1.88, 0.403, 0.968], [3.528, 4.739, 0.528], [10.324, 5.641, 9.145], [1.313, 0.136, 7.615], [3.557, 7.181, 10.731], [9.618, 11.165, 4.716], [0.306, 1.387, 10.069], [7.763, 4.858, 9.006], [5.604, 9.19, 7.004], [9.018, 0.643, 10.076], [6.613, 7.175, 3.344], [3.413, 9.347, 0.954], [3.462, 9.254, 5.611], [7.086, 1.175, 0.921], [4.927, 6.438, 8.215], [3.87, 10.968, 7.534], [6.327, 0.622, 9.851], [7.657, 10.007, 5.816], [5.485, 4.848, 2.869], [1.28, 10.654, 5.026], [5.196, 0.143, 5.289], [10.351, 4.695, 5.102], [2.055, 6.698, 1.583], [2.52, 1.673, 5.746], [7.787, 7.45, 10.059], [11.159, 1.523, 6.153], [3.701, 3.092, 3.933], [1.821, 8.408, 3.649], [9.645, 3.195, 9.987], [7.76, 10.211, 8.405], [8.363, 2.568, 2.721], [4.535, 0.42, 0.696], [7.426, 0.133, 3.384], [7.811, 7.772, 7.426], [9.356, 6.511, 3.45], [8.908, 2.482, 5.421], [0.907, 5.979, 3.728], [1.374, 5.655, 10.518], [10.212, 1.998, 1.004], [6.153, 3.352, 4.912], [5.796, 8.119, 0.596], [3.894, 4.209, 9.22], [2.289, 8.996, 8.338], [5.582, 5.886, 5.296], [10.829, 8.614, 8.421], [1.077, 3.936, 8.488], [5.672, 4.177, 7.321], [5.741, 2.117, 2.765], [7.911, 4.905, 6.04], [3.2, 4.945, 6.738], [1.062, 8.314, 6.145], [2.582, 0.082, 9.807], [2.554, 2.543, 10.745], [7.699, 9.843, 11.053], [3.352, 10.973, 3.043], [1.333, 6.587, 8.094], [9.705, 3.683, 7.52], [3.751, 6.67, 3.587]], "Si": [[0.774, 5.394, 9.037], [0.963, 8.121, 7.754], [9.945, 2.764, 2.398], [8.174, 7.549, 2.979], [4.369, 8.557, 11.124], [7.253, 9.26, 7.178], [9.208, 3.977, 5.987], [1.359, 0.65, 6.072], [2.632, 6.066, 0.226], [7.677, 10.931, 9.853], [1.812, 1.13, 10.751], [4.329, 4.952, 7.863], [2.168, 6.904, 3.162], [5.721, 1.244, 0.011], [7.194, 1.459, 2.5], [7.355, 8.282, 0.155], [10.576, 5.445, 3.656], [5.234, 3.411, 3.573], [10.009, 1.771, 10.638], [3.819, 3.548, 10.677], [2.572, 10.621, 8.386], [1.935, 9.157, 5.064], [6.331, 4.588, 5.921], [3.296, 10.887, 1.481], [4.594, 10.274, 6.24], [5.329, 6.238, 3.723], [10.054, 1.465, 4.92], [8.25, 10.358, 4.378], [9.243, 4.4, 8.977]], "Zn": [[6.822, 6.443, 8.647], [9.273, 7.742, 8.861], [2.948, 3.521, 5.66], [3.878, 1.063, 4.24], [0.161, 2.428, 8.02], [4.256, 8.175, 8.326]]}}, "run_times": ["melt and quench on the learned potential PET-MAD-S 1.6, 6 runs (99 atoms): 3,262 to 10,519 s each on 4 vCPUs (AMD EPYC, Intel Xeon).", "r²SCAN+rVV10 relaxation in VASP, 6 runs (99 atoms): 401 to 2,779 s each on 16 vCPUs (AMD EPYC, Intel Xeon).", "r²SCAN response to a field in VASP, 4 runs (99 atoms): 768 to 1,170 s each on 16 vCPUs (Intel Xeon).", "r²SCAN response to a field in VASP (again, by damped steps, as the Born charges had missed their sum rule), 2 runs (99 atoms): 854 to 1,179 s each on 16 vCPUs (AMD EPYC).", "r²SCAN+rVV10 force constants in VASP, 4 runs (99 atoms): 790 to 1,232 s each on 16 vCPUs (AMD EPYC, Intel Xeon).", "r²SCAN+rVV10 elastic constants in VASP, 6 runs (99 atoms): 1,498 to 4,752 s each on 16 vCPUs (AMD EPYC, Intel Xeon).", "HSE06 levels in VASP, 4 runs (99 atoms): 138 to 166 s each on 16 vCPUs (AMD EPYC, Intel Xeon).", "r²SCAN optical spectrum in VASP, 4 runs (99 atoms): 443 to 949 s each on 16 vCPUs (AMD EPYC, Intel Xeon)."]}